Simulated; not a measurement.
{"formula": "Ba2LaPaS6", "space_group": "P2_1/c", "property": "effective masses", "method": {"name": "r²SCAN+rVV10 without spin–orbit coupling or phonons, as the bare bands' conductivity masses, averaged over each edge's carriers at 300 K", "program": "The DFT code and BoltzTraP2 26.3.1"}, "notes": ["A carrier's mass is the harmonic mean over directions.", "The distance to the next band is the least at one k-point, among the states within 0.1 eV of the edge.", "A density-of-states mass gives the effective density of states at 300 K, and can lie under the conductivity mass where a band isn't parabolic.", "Values are capped at 50 mₑ. A heavier mass is only rough, and the interpolation's noise can make it far too light.", "In reality an actinide's 5f bands are much changed by spin–orbit coupling and by correlation, which are left out, so the figures for any edge that is made of them are only a rough guide.", "Coordinates of k are in the reciprocal axes of the conventional cell.", "The remaining notes are on the crystal's structure and ground state.", "Few compounds of Pa have been made, so a missing competing phase is likelier than usual.", "The gap in r²SCAN+rVV10 is typically 20 to 30% too narrow, by our tests.", "With spin–orbit coupling a gap in r²SCAN+rVV10 is usually too narrow, so it needn't be nearer the real one than the gap without."], "caution": "Some of these results are doubtful; see the notes after them.", "structure": {"cell": {"a": 7.258, "b": 7.633, "c": 12.734, "beta": 124.66}, "sites": [["Ba", "4e", 0.2701, 0.0684, 0.7497], ["La", "2a", 0, 0, 0], ["Pa", "2d", 0.5, 0, 0.5], ["S", "4e", 0.159, 0.0305, 0.2602], ["S", "4e", 0.2567, 0.6888, 0.0508], ["S", "4e", 0.3698, 0.2095, 0.0547]], "relaxed_in": "r²SCAN+rVV10", "starting_structure": "a calculated one from the Alexandria database"}, "values": {"electron_mass_mₑ": "over 50", "electron_masses_by_direction_mₑ": {"at 9° from a": "over 50", "along b": "over 50", "at 9° from the normal to the ab plane": "over 50"}, "electron_density_of_states_mass_mₑ": 21, "effective_density_of_conduction_states_at_300_K_per_cm3": 2.4e+21, "conduction_bottom_at": "zone-boundary point k = (0.5, 0, 0)", "distance_to_the_next_conduction_band_eV": 0.0, "hole_mass_mₑ": 3.4, "hole_masses_by_direction_mₑ": {"at 17° from the normal to the bc plane": 2.8, "along b": 2.9, "at 17° from c": 5.5}, "hole_density_of_states_mass_mₑ": 6.4, "effective_density_of_valence_states_at_300_K_per_cm3": 4e+20, "valence_top_at": "near k = (0, 0.32, 0.22)", "distance_to_the_next_valence_band_eV": 0.0}, "ground_state": {"method": "r²SCAN+rVV10", "program": "dft", "energy_above_hull_meV_per_atom": 0, "magnetic_order": "none"}, "notes_on_the_results": {"notes": ["Electrons, whose edge lies at the zone-boundary point k = (0.5, 0, 0): 53 mₑ at 9° from a, 150 along b and 160 at 9° from the normal to the ab plane, with a harmonic mean of 94. Their density-of-states mass, with all bands and valleys, is 20.8 mₑ. At the edge's own wavevector, the next band lies 0.01 eV higher. Among the states within 0.1 eV of the edge, that vertical distance falls to zero."], "on_the_method": {"known_error": "We have no test on bands as narrow as its electrons' and holes', whose masses depend strongly on the functional, and whose real carriers often hop as small polarons."}}, "run_times": {"this_property": ["r²SCAN+rVV10 single point with band energies, 6 runs (20 atoms, 24 k-points): from 22 s (bands at 33 k-points) to 1.7 min (bands at 320 k-points) on 16 vCPUs (Intel Xeon), summing to 5.3 min.", "r²SCAN+rVV10 single point with band energies (20 atoms, 24 k-points, bands at 1 k-point): 27 s on 4 vCPUs (Intel Xeon).", "BoltzTraP2, band interpolation and Boltzmann transport (20 atoms, 20 bands, 553 irreducible k-points): 23 s on 4 vCPUs (AMD EPYC).", "Together these used 89 vCPU-minutes."]}}